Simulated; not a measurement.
{"formula": "Rb4SrCd3F12", "space_group": "Im-3m", "property": "relaxed structure and formation energy", "method": {"name": "r²SCAN", "program": "dft", "known_error": "On oxides and halides in our tests, it missed measured formation enthalpies by 0.07 eV per atom and volumes by 1% on average. Its competing phases and elements may have used any of our builds. Put on one zero, their energies agreed within 0.13 meV per atom in nine of ten, but about one magnetic run in fifty ended in another state."}, "notes": ["A learned potential took the relaxation's first steps, and DFT finished it. No distortion of lower symmetry was looked for, except any that an order of spins or orbitals brings, so the crystal may be unstable against one.", "The hull is built from a list of measured and predicted phases of these elements, in the same method. Most of those were relaxed by a learned potential and then loosely by DFT, which in a few left the potential's cell as it was.", "A label such as F1 counts that element's sites, in the structure's order.", "The formation energy is relative to bcc Rb, fcc Sr (ferromagnetic in r²SCAN, unlike the real metal; the moments lower that metal by about 8 meV per Sr atom), hcp Cd and F₂ molecules.", "Our list of phases has no other structure of this formula, so none was compared.", "The gap of a halide in r²SCAN is typically 25 to 35% too narrow, by our tests."], "caution": "Some of these results are doubtful; see the notes after them.", "values": {"formation_energy_eV_per_atom": -2.934, "energy_above_hull_meV_per_atom": 27, "cohesive_energy_eV_per_atom": 3.86, "band_gap_eV": 4.51, "density_g_per_cm3": 4.56, "volume_Å3_per_atom": 18.12, "magnetic_order": "none", "dimensions_of_bonding": 3, "is_polar": false, "nearest_neighbours_Å": {"Cd–F": 2.16, "Sr–F": 2.33, "Rb–F": 3.18}, "neighbours": {"Rb": "12 F at 3.18 Å [RbF₁₂ cuboctahedron]", "Sr": "6 F at 2.33 Å [SrF₆ octahedron]", "Cd": "6 F (2 at 2.16 and 4 at 2.25 Å) [CdF₆ octahedron]", "F1": "2 Cd at 2.25 Å (180° apart) and 4 Rb at 3.18 Å", "F2": "1 Cd at 2.16 Å, 1 Sr at 2.33 Å and 4 Rb at 3.18 Å"}, "shortest_distances_of_other_pairs_Å": {"Rb–Sr": 3.89, "Rb–Cd": 3.89}, "lowest_mixture_of_other_formulas": [{"formula": "Rb4Cd3F10", "space_group": "I4/mmm", "share_of_atoms": 0.85, "formation_energy_eV_per_atom": -2.734, "structure_is_from": "Alexandria"}, {"formula": "SrF2", "space_group": "Fm-3m", "share_of_atoms": 0.15, "formation_energy_eV_per_atom": -4.24, "structure_is_from": "the Materials Project"}], "energy_above_that_mixture_meV_per_atom": 27}, "structure": {"cell": {"a": 8.983}, "sites": [["Rb", "8c", 0.25, 0.25, 0.25], ["Sr", "2a", 0, 0, 0], ["Cd", "6b", 0, 0.5, 0.5], ["F", "12d", 0.25, 0, 0.5], ["F", "12e", 0.259, 0, 0]], "relaxed_in": "r²SCAN", "before_relaxation": {"source": "a calculated one from the Alexandria database", "space_group": "Im-3m", "cell": {"a": 9.138}, "sites": [["Rb", "8c", 0.25, 0.25, 0.25], ["Sr", "2a", 0, 0, 0], ["Cd", "6b", 0, 0.5, 0.5], ["F", "12d", 0.25, 0, 0.5], ["F", "12e", 0.2582, 0, 0]]}}, "notes_on_the_results": {"notes": ["Through its 6 F, Sr shares corners with 6 Cd. Through its 6 F, Cd shares corners with 2 Sr and 4 Cd (Cd–F–Cd 180°). That count leaves out Rb.", "No moments survive from a start with parallel spins.", "Whether the band gap is direct is left open, since the calculated cell is nearly 4 copies of a smaller one, whose bands it folds together."]}, "run_times": {"relaxation_and_ground_state": ["The learned potential PET-MAD, first guess at the structure, which DFT may not use (20 atoms): 14 s on 4 vCPUs (AMD EPYC).", "r²SCAN single point, 2 runs (20 atoms): 15 s (5×5×5 k-mesh) and 22 s (3×3×3 k-mesh, spin-polarised) on 4 vCPUs (Intel Xeon).", "r²SCAN relaxation (20 atoms, 3×3×3 k-mesh, 5 steps): 22 s on 4 vCPUs (Intel Xeon).", "r²SCAN single point with band energies, 2 runs (20 atoms, 3×3×3 k-mesh): 15 s (bands at 2 k-points) and 21 s (bands at 19 k-points) on 4 vCPUs (Intel Xeon).", "Together these used 7.3 vCPU-minutes."]}}